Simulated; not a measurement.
{"formula": "Ga11O15N", "space_group": "P1", "property": "elastic stiffness", "method": {"name": "r²SCAN, from the stresses under strains of about 1% with the atoms relaxed, at 0 K", "program": "dft", "known_error": "In our tests of r²SCAN on semiconductors and insulators without moments, the bulk modulus was typically 6% from the measured one (167 crystals), and the shear modulus 4%, mostly too high (57)."}, "notes": ["The constants are the independent ones, in Voigt's notation, with x along a and y in the plane of a and b.", "The first three moduli are a polycrystal's, as Hill's means of Reuss's and Voigt's bounds, and they give the sound speeds and the Debye temperature. The hydrostatic bulk modulus is a single crystal's, in the limit of zero pressure. The minimum conductivity is Cahill's estimate of what vibrations alone would carry in the same solid fully disordered, at high temperature, and isn't the crystal's.", "An elastically stable crystal can still have unstable vibrations.", "The remaining notes are on the crystal's structure and ground state.", "The gap in r²SCAN is typically 20 to 30% too narrow, by our tests."], "values": {"bulk_modulus_GPa": 198, "shear_modulus_GPa": 89.9, "young_modulus_GPa": 234, "poisson_ratio": 0.3, "elastically_stable": true, "elastic_constants_GPa": {"C11": 336, "C12": 88.4, "C13": 160, "C22": 364, "C23": 163, "C33": 266, "C44": 124, "C55": 118, "C66": 57.9, "C14": 0.2, "C15": 22.0, "C16": -1.1, "C24": -2.2, "C25": 4.1, "C26": -0.3, "C34": 1.7, "C35": 17.2, "C36": -1.8, "C45": -0.9, "C46": 8.8, "C56": 0.2}, "density_g_per_cm3": 6.07, "hydrostatic_bulk_modulus_GPa": 197, "bulk_modulus_bounds_GPa": [197, 199], "shear_modulus_bounds_GPa": [82.7, 97.1], "universal_anisotropy_index": 0.88, "bulk_over_shear_modulus": 2.2, "young_moduli_along_x_y_z_GPa": [237, 263, 146], "linear_compressibilities_along_x_y_z_per_TPa": [1.76, 1.52, 1.81], "longitudinal_sound_speed_km_per_s": 7.23, "transverse_sound_speed_km_per_s": 3.85, "mean_sound_speed_km_per_s": 4.3, "debye_temperature_K": 587, "minimum_lattice_thermal_conductivity_W_per_m_K": 1.7}, "structure": {"cell": {"a": 5.799, "b": 5.888, "c": 8.178, "alpha": 89.82, "beta": 88.3, "gamma": 89.79}, "sites": [["Ga", "1a", 0, 0, 0], ["Ga", "1a", 0.0031, 0.5124, 0.0097], ["Ga", "1a", 0.2235, 0.2604, 0.265], ["Ga", "1a", 0.4579, 0.5108, 0.529], ["Ga", "1a", 0.4584, 0.9978, 0.528], ["Ga", "1a", 0.4789, 0.7591, 0.1445], ["Ga", "1a", 0.5001, 0.2485, 0.8815], ["Ga", "1a", 0.7308, 0.7517, 0.7646], ["Ga", "1a", 0.7352, 0.2613, 0.2641], ["Ga", "1a", 0.9576, 0.2548, 0.6477], ["Ga", "1a", 0.9806, 0.742, 0.3791], ["O", "1a", 0.22, 0.7603, 0.023], ["O", "1a", 0.2286, 0.248, 0.0151], ["O", "1a", 0.2348, 0.254, 0.5135], ["O", "1a", 0.2463, 0.7554, 0.4998], ["O", "1a", 0.4787, 0.0293, 0.2746], ["O", "1a", 0.4796, 0.4885, 0.2732], ["O", "1a", 0.4963, 0.9926, 0.7555], ["O", "1a", 0.4981, 0.5083, 0.7571], ["O", "1a", 0.7013, 0.2523, 0.5065], ["O", "1a", 0.7093, 0.753, 0.5185], ["O", "1a", 0.7468, 0.7575, 0.0095], ["O", "1a", 0.7498, 0.2424, 0.0222], ["O", "1a", 0.9631, 0.5088, 0.7776], ["O", "1a", 0.9632, 0.9948, 0.7703], ["O", "1a", 0.9795, 0.0164, 0.2553], ["N", "1a", 0.9797, 0.4801, 0.2496]], "relaxed_in": "r²SCAN", "starting_structure": "a calculated one from the Materials Project"}, "ground_state": {"method": "r²SCAN", "program": "dft", "energy_above_hull_meV_per_atom": 43, "magnetic_order": "none"}, "run_times": {"this_property": ["r²SCAN relaxation in a fixed cell for the elastic constants, 10 runs (27 atoms, 72 k-points): from 4 s (2 steps) to 4 s (5 steps) on one H100 GPU, summing to 43 s.", "r²SCAN relaxation in a fixed cell for the elastic constants, 3 runs (27 atoms, 72 k-points, 4 steps): 38 to 44 s each on 16 vCPUs (AMD EPYC), summing to 2.0 min.", "Together these used 33 vCPU-minutes and 43 s of an H100."]}}